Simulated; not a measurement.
{"formula": "PuSF", "space_group": "P4/nmm", "property": "band gap", "method": {"name": "HSE06, without phonons or spin–orbit coupling", "program": "dft", "known_error": "We have no test on such magnets, and in our tests on four magnetic dioxides of actinides HSE06 missed the measured gap by 0.3 eV on average."}, "notes": ["HSE06 with spin–orbit coupling isn't set up here for magnets.", "Spin–orbit coupling, which is left out, splits a partly filled f shell, and may change this gap markedly.", "The remaining notes are on the crystal's structure and ground state.", "A partly filled 5f shell has several states in r²SCAN, and a calculation can end in one that is up to 0.1 eV per atom above the lowest, with another gap and another ranking of the magnetic orders.", "r²SCAN puts the filled 5f levels of plutonium too high and the empty ones too low, which can close a gap, and then makes its magnetic order unreliable.", "Without a U, r²SCAN can turn an insulating oxide or halide with moments into a metal.", "r²SCAN can give a metal moments that are too large, or that the real one lacks, and can choose the wrong order."], "caution": "Some of these results are doubtful; see the notes after them.", "values": {"band_gap_eV": 0.36, "gap_type": "direct", "valence_top_at": "Γ", "conduction_bottom_at": "Γ", "least_direct_gap_eV": 0.36, "band_gap_with_spin_orbit_eV": null}, "structure": {"origin_choice": 2, "cell": {"a": 3.913, "c": 6.913}, "sites": [["Pu", "2c", 0.25, 0.25, 0.2336], ["S", "2c", 0.25, 0.25, 0.6466], ["F", "2a", 0.75, 0.25, 0]], "relaxed_in": "r²SCAN", "starting_structure": "a calculated one from the Alexandria database"}, "ground_state": {"method": "r²SCAN", "program": "dft", "energy_above_hull_meV_per_atom": 0, "band_gap_eV": 0.0, "band_gap_with_spin_orbit_eV": 0.0, "magnetic_order": "ferromagnetic", "kind_of_order_is_decided_in_this_method": false}, "notes_on_the_results": {"notes": ["Both edges belong to the majority spin.", "The valence bands are as high at Z, to within 0.01 eV.", "HSE06's state is the lower of two that were found with the d or f orbitals filled differently, by 17 meV per atom.", "The remaining notes are on the crystal's structure and ground state.", "The ground state's moments on plutonium are the spins alone, without the orbital moments that spin–orbit coupling brings. The real moments on plutonium, and their order, may be quite different, or they may vanish.", "The magnetic order is undecided, since the lowest states are too close to rank with confidence.", "Spin–orbit coupling takes the ground state's density of states at the Fermi level from 0.18 to 0.55 per eV per atom. So large a change may come from a sharp peak, and is then unreliable."]}, "run_times": {"this_property": ["HSE06 single point with band energies, 5 runs (6 atoms, 128 k-points, spin-polarised): from 2.5 min (bands at 9 k-points) to 5.7 min (bands at 17 k-points) on 16 vCPUs, summing to 20 min.", "PBEsol+U single point, 2 runs (6 atoms, 32 k-points, spin-polarised): 7 to 12 s each on 4 vCPUs (Intel Xeon).", "PBEsol+U search for the lowest filling of the orbitals (6 atoms, 32 k-points, spin-polarised, light settings): 62 s on 4 vCPUs (Intel Xeon).", "Together these used 5.4 vCPU-hours."]}}